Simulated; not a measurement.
{"formula": "LaInWO6", "space_group": "P-31c", "property": "surface energy and band edges", "of": {"face": "(0 0 0 1)", "termination": "half a plane of La, with 3 O at 1.44 Å beneath it as cut"}, "method": {"name": "r²SCAN on a slab", "program": "dft"}, "notes": ["The cut leaves half of one plane on each side, and a face that ends in a whole plane can have very different values.", "The cut breaks 11.8 La–O (2.46 Å) bonds per nm², for the two new faces together.", "The slab is bare and stoichiometric. A learned potential (PET-OMat) chose its cut and starting positions, from which r²SCAN relaxed it.", "The values leave out spin–orbit coupling.", "The remaining notes are on the crystal's structure and ground state.", "In a wide-gap oxide of Ti, V, Nb, Ta, Mo or W, the gap in r²SCAN is typically 0 to 15% below the measured edge of absorption, by our tests."], "caution": "Some of these results are doubtful; see the notes after them.", "values": {"surface_energy_J_per_m2": null, "ionisation_energy_eV": null, "electron_affinity_eV": null}, "structure": {"cell": {"a": 5.408, "c": 10.158}, "sites": [["La", "2b", 0, 0, 0], ["In", "2c", "1/3", "2/3", 0.25], ["W", "2d", "2/3", "1/3", 0.25], ["O", "12i", 0.0318, 0.3835, 0.6419]], "relaxed_in": "r²SCAN", "starting_structure": "a calculated one from the Alexandria database", "slab": {"atoms": 72, "thickness_A": 20.3, "surface_cell": {"a": 5.41, "b": 9.37, "gamma": 90.0}}}, "ground_state": {"method": "r²SCAN", "program": "dft", "energy_above_hull_meV_per_atom": 97, "magnetic_order": "none"}, "notes_on_the_results": {"notes": ["More than 3.5 Å below the face, neighbouring atoms move 1.0 Å against each other as the slab relaxes, so it may no longer be a piece of this crystal. So its figures are unreliable, and none is given as a value."], "on_the_method": {"known_error": "None applies, since it gives no value."}}, "run_times": {"this_property": ["The learned potential PET-OMat, first guess at the structure, which DFT may not use (18 atoms): 7 s on 4 vCPUs (AMD EPYC).", "The learned potential PET-OMat, screening and relaxations of candidate slabs, 3 runs (at most 128 atoms): from 2.4 min (1 face) to 9.7 min (14 faces) on 16 vCPUs, summing to 15 min.", "r²SCAN relaxation in a fixed cell, 6 runs (6 k-points, cell with vacuum): from 37 s (54 atoms, 9 steps) to 2.4 min (72 atoms, 13 steps) on 16 vCPUs (Intel Xeon), summing to 7.0 min.", "r²SCAN single point, 9 runs: from 15 s (54 atoms, 6 k-points, cell with vacuum) to 64 s (90 atoms, 8 k-points, cell with vacuum) on 16 vCPUs, summing to 5.0 min.", "r²SCAN single point, 2 runs (18 atoms): 22 s (56 k-points) and 27 s (48 k-points) on 4 vCPUs (Intel Xeon).", "r²SCAN single point with band energies, 2 runs (90 atoms, 8 k-points, bands at 22 k-points, cell with vacuum): 98 s to 2.4 min each on 16 vCPUs (Intel Xeon).", "r²SCAN single point with band energies (18 atoms, 32 k-points, bands at 1 k-point): 12 s on 4 vCPUs (Intel Xeon).", "HSE06 single point with band energies (18 atoms, 32 k-points, bands at 1 k-point): 25 s on 16 vCPUs (AMD EPYC).", "HSE06 single point, 2 runs (54 atoms, cell with vacuum): 89 s (3 k-points) and 2.5 min (6 k-points) on 16 vCPUs (Intel Xeon).", "Together these used 9.6 vCPU-hours.", "These runs were for 4 cuts of its faces together."]}}